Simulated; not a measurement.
{"material": "amorphous SiO₂/largely crystalline HfO₂ with an oxide layer of 75% Ce and 25% Nb", "family": "dipole layers between amorphous silica and largely crystalline hafnia", "design": {"dopant": "Nb", "codopant": "Ce", "share": 75}, "added_cations_1e14_per_cm2": {"Ce": 5.44, "Nb": 1.81}, "method": "Learned potentials made this structure. NEP89 quenched the two films, and PET-MAD relaxed them, and then, with every mass set to 25 u, melted the middle of the stack at 5000 K, held it at 3200 K for 4.5 ps, cooled it to 1400 K in 9 ps and then to 100 K, and relaxed it. r²SCAN at 500 eV (PAW, Γ point, dipole correction) then relaxed it for up to 12 steps, towards 0.12 eV/Å. Atoms tagged 0 stayed where the potentials put them, and those tagged 2 moved as one body. The undoped stacks' and crystalline oxides' values were calculated beforehand in the DFT code, with the same PAW files. A threshold shift is the vacuum step of a blank, which is the same stack with a layer of HfO₂, less this stack's.", "check_against_measurements": "This method missed its check: for six elements, differences between mean shifts were 0.32 V off, where 0.25 was allowed and predicting no change gives 0.44. That supports a large change's direction, and not its size. The other quantities are unchecked. No measured shift was compared for Ce. No measured shift was compared for Nb.", "limits": "There is no silicon channel, gate metal or fixed charge, and the layer was put at the interface by hand. The potentials have no explicit long-range electrostatics. PET-MAD's energies favour large dipoles more than r²SCAN's do, so it probably exaggerates differences between layers. The slab's free faces can set its gap. The melt's height is fixed by an assumed volume for each oxide, which the added thickness mostly repeats.", "note": "This is one small glass. Its step scatters from glass to glass by 0.6 to 1.2 V, depending on the layer, so only the mean of many is a prediction. A state's shares are as the DFT code divides it among the atoms, and another division would give other shares.", "zero_of_the_shifts": "The blank only adds HfO₂ to HfO₂, which should shift nothing, yet its vacuum step lies 0.26 ± 0.05 V from that of the stack with no layer, for an unknown cause. So the zero of these shifts is unsure by about that much, and those from the blank were mostly more negative than the measured ones.", "threshold_shift_of_all_cells_V": {"mean": -0.548, "standard_error": 0.058, "cells": 121, "mean_from_the_stack_with_no_layer": -0.285}, "r2SCAN": {"vacuum_step_hafnia_less_silica_eV": -1.194, "slab_gap_eV": 0.99, "highest_filled_state_shares": {"O": 0.96, "Si": 0.0, "Hf": 0.04, "Ce": 0.0, "Nb": 0.0}, "lowest_empty_state_shares": {"O": 0.03, "Si": 0.0, "Hf": 0.0, "Ce": 0.97, "Nb": 0.0}, "threshold_shift_V": -1.191, "largest_force_left_eV_per_angstrom": 0.114, "dopants": {"Ce": {"effective_coordination_number": 5.13, "oxygen_bond_angstrom": 2.247, "share_of_its_oxygens_on_Si": 0.21, "share_of_its_oxygens_on_Hf": 0.67}, "Nb": {"effective_coordination_number": 4.87, "oxygen_bond_angstrom": 1.95, "share_of_its_oxygens_on_Si": 0.1, "share_of_its_oxygens_on_Hf": 0.5}}, "Si_O_Si_bridges": 43, "oxygens_on_one_Si": 10, "O_O_bonds": 0}, "structure_from_the_learned_potentials": {"cell_angstrom": [10.5, 10.5, 30.0], "elements": "O Si Si Si O O O Si O O O Si Si O Si O Si Si Si O Si O O Si O O O Si Si O O O O O Si O O Si O O Si O O O O Si O O Si O O O O Si O Si O O O Si Si O O Si O O O O O O O O Hf O O Hf O O O O Hf O O Hf Hf O Hf O O O Hf O Hf O O O O O Hf O Hf O O O Hf O O Hf O O Hf Hf O O Hf O O O O Hf Hf O O O O Hf O Hf O O Hf O O O Hf O O O Hf O Hf O O Hf O O O O O O Ce O O O O O O Ce Nb Ce Ce O Ce Nb O Ce O O O", "tags": "1110001111100100011011100101100111000101100000110010101100000111001000012121221112122112221111122121211122121111212222112211112222121122222211211111111111111111111111111", "positions_angstrom": [[3.934, 2.458, 12.428], [4.234, 3.88, 11.732], [6.411, 7.339, 9.425], [1.159, 3.825, 6.224], [6.919, 7.622, 6.239], [6.469, 1.469, 6.461], [10.434, 4.204, 10.213], [10.061, 4.188, 11.784], [3.893, 1.657, 15.076], [7.57, 0.378, 11.442], [9.631, 9.157, 20.314], [8.874, 3.632, 6.549], [10.361, 4.846, 8.724], [1.407, 2.185, 16.194], [3.841, 4.795, 6.027], [1.033, 4.197, 7.81], [7.846, 0.888, 7.138], [8.153, 1.202, 10.19], [4.207, 9.381, 10.311], [4.77, 3.497, 5.628], [7.307, 3.538, 11.831], [9.737, 0.996, 10.157], [10.31, 7.341, 15.724], [8.081, 8.376, 7.123], [1.217, 0.791, 8.46], [9.0, 0.844, 14.386], [1.856, 8.238, 7.641], [2.038, 9.766, 12.138], [0.433, 0.052, 9.644], [8.982, 2.022, 6.842], [10.392, 9.069, 9.093], [7.634, 2.722, 10.463], [7.04, 6.534, 10.646], [3.336, 4.99, 12.479], [2.26, 1.358, 7.358], [3.602, 4.779, 7.626], [3.718, 9.927, 8.851], [9.085, 2.296, 13.682], [2.317, 4.683, 5.435], [0.259, 5.16, 12.846], [6.223, 10.347, 12.168], [7.567, 8.204, 8.682], [1.594, 2.268, 6.209], [10.159, 4.002, 5.597], [4.715, 6.122, 5.706], [6.066, 3.047, 6.511], [5.621, 0.672, 13.448], [5.025, 0.054, 11.068], [0.318, 7.854, 8.116], [0.245, 6.421, 8.89], [1.432, 0.111, 10.904], [8.157, 9.908, 6.582], [0.943, 3.375, 18.494], [4.162, 3.597, 8.569], [8.75, 7.465, 13.474], [3.792, 5.986, 13.716], [7.372, 3.883, 5.987], [3.384, 2.216, 8.17], [7.768, 0.681, 8.724], [3.17, 9.232, 7.474], [5.41, 7.195, 6.716], [3.96, 3.879, 10.135], [8.47, 4.693, 11.918], [4.08, 1.278, 13.526], [5.585, 6.609, 8.23], [2.811, 0.039, 6.581], [3.072, 8.794, 11.318], [9.612, 7.793, 6.996], [8.996, 4.578, 7.872], [4.389, 8.449, 6.784], [5.712, 3.369, 8.083], [5.843, 4.184, 11.87], [4.255, 10.457, 24.136], [1.612, 1.747, 20.881], [5.728, 10.458, 22.752], [8.004, 10.368, 20.36], [2.963, 8.715, 24.509], [8.248, 6.956, 22.557], [9.613, 1.32, 20.11], [3.51, 4.118, 19.46], [7.664, 2.6, 19.293], [8.251, 3.457, 22.558], [1.832, 10.306, 18.644], [4.255, 3.458, 24.139], [6.84, 5.21, 23.043], [7.924, 7.882, 18.496], [1.905, 7.501, 16.159], [5.723, 6.959, 22.749], [0.156, 1.707, 24.56], [0.156, 8.709, 24.562], [3.526, 8.859, 19.109], [9.847, 5.039, 16.824], [10.266, 3.132, 16.855], [6.921, 1.581, 20.928], [1.766, 8.731, 20.795], [3.002, 10.459, 22.551], [5.403, 8.706, 24.564], [4.349, 0.013, 19.856], [9.507, 3.457, 24.14], [0.793, 9.098, 12.903], [1.589, 5.212, 23.037], [6.55, 3.437, 16.089], [9.53, 3.34, 14.852], [7.566, 2.638, 13.161], [1.593, 1.71, 23.036], [0.471, 6.961, 22.746], [1.231, 5.089, 20.914], [6.843, 1.708, 23.044], [4.429, 4.95, 14.859], [5.917, 3.47, 19.292], [6.848, 6.956, 12.595], [1.194, 6.902, 20.068], [5.727, 3.459, 22.752], [6.593, 5.764, 20.564], [1.592, 8.71, 23.035], [0.476, 10.459, 22.746], [0.154, 5.209, 24.562], [5.401, 5.209, 24.565], [9.002, 3.9, 19.819], [0.308, 3.352, 20.334], [9.505, 6.958, 24.139], [8.253, 10.452, 22.559], [3.207, 6.846, 19.629], [6.938, 8.758, 20.947], [5.32, 7.848, 18.633], [0.71, 10.481, 20.242], [3.0, 3.46, 22.555], [9.51, 10.456, 24.138], [8.214, 5.21, 24.513], [8.216, 1.71, 24.514], [9.466, 6.822, 17.609], [2.96, 5.214, 24.508], [6.651, 8.91, 12.682], [9.711, 6.402, 19.644], [6.841, 8.708, 23.042], [2.996, 6.968, 22.553], [0.475, 3.46, 22.747], [2.964, 1.711, 24.508], [4.252, 6.96, 24.137], [5.404, 1.708, 24.565], [4.897, 5.566, 19.377], [7.66, 6.319, 16.57], [8.214, 8.708, 24.515], [7.989, 7.138, 20.4], [0.92, 7.429, 18.118], [8.003, 9.32, 16.133], [2.916, 0.166, 13.19], [8.618, 2.24, 17.409], [1.183, 9.49, 15.63], [7.125, 5.485, 14.099], [9.798, 9.21, 14.402], [5.536, 7.347, 15.784], [3.222, 8.698, 17.123], [2.146, 5.49, 16.666], [4.967, 6.846, 13.049], [3.703, 1.91, 17.897], [5.601, 10.003, 16.738], [7.158, 0.851, 16.305], [6.164, 5.169, 15.792], [3.13, 3.819, 17.064], [4.226, 2.083, 20.053], [5.022, 5.281, 17.467], [2.624, 0.402, 16.466], [6.408, 8.264, 17.034], [5.266, 8.223, 10.11], [9.37, 5.636, 14.465], [2.661, 6.91, 14.403], [10.046, 2.643, 12.39], [7.301, 0.552, 18.602]]}, "structure_after_r2SCAN": {"cell_angstrom": [10.5, 10.5, 30.0], "elements": "O Si Si Si O O O Si O O O Si Si O Si O Si Si Si O Si O O Si O O O Si Si O O O O O Si O O Si O O Si O O O O Si O O Si O O O O Si O Si O O O Si Si O O Si O O O O O O O O Hf O O Hf O O O O Hf O O Hf Hf O Hf O O O Hf O Hf O O O O O Hf O Hf O O O Hf O O Hf O O Hf Hf O O Hf O O O O Hf Hf O O O O Hf O Hf O O Hf O O O Hf O O O Hf O Hf O O Hf O O O O O O Ce O O O O O O Ce Nb Ce Ce O Ce Nb O Ce O O O", "tags": "1110001111100100011011100101100111000101100000110010101100000111001000012121221112122112221111122121211122121111212222112211112222121122222211211111111111111111111111111", "positions_angstrom": [[3.947, 2.39, 12.355], [4.262, 3.829, 11.706], [6.429, 7.319, 9.41], [1.159, 3.825, 6.224], [6.919, 7.622, 6.239], [6.469, 1.469, 6.461], [10.463, 4.162, 10.182], [10.12, 4.126, 11.744], [3.949, 1.682, 15.02], [7.606, 0.343, 11.426], [9.729, 9.047, 20.164], [8.874, 3.632, 6.549], [10.361, 4.846, 8.724], [1.484, 2.123, 16.061], [3.841, 4.795, 6.027], [1.033, 4.197, 7.81], [7.846, 0.888, 7.138], [8.18, 1.183, 10.178], [4.239, 9.362, 10.287], [4.77, 3.497, 5.628], [7.346, 3.509, 11.819], [9.759, 0.982, 10.158], [10.377, 7.261, 15.606], [8.081, 8.376, 7.123], [1.217, 0.791, 8.46], [9.072, 0.777, 14.291], [1.856, 8.238, 7.641], [2.077, 9.729, 12.111], [0.45, 0.041, 9.64], [8.982, 2.022, 6.842], [10.392, 9.069, 9.093], [7.664, 2.701, 10.451], [7.075, 6.48, 10.606], [3.342, 4.916, 12.454], [2.26, 1.358, 7.358], [3.602, 4.779, 7.626], [3.718, 9.927, 8.851], [9.148, 2.234, 13.612], [2.317, 4.683, 5.435], [0.344, 5.08, 12.802], [6.256, 10.312, 12.136], [7.567, 8.204, 8.682], [1.594, 2.268, 6.209], [10.159, 4.002, 5.597], [4.715, 6.122, 5.706], [6.066, 3.047, 6.511], [5.655, 0.643, 13.418], [5.062, 0.034, 11.043], [0.318, 7.854, 8.116], [0.245, 6.421, 8.89], [1.456, 0.095, 10.9], [8.157, 9.908, 6.582], [1.068, 3.288, 18.364], [4.162, 3.597, 8.569], [8.811, 7.395, 13.395], [3.848, 5.938, 13.633], [7.372, 3.883, 5.987], [3.384, 2.216, 8.17], [7.768, 0.681, 8.724], [3.17, 9.232, 7.474], [5.41, 7.195, 6.716], [3.966, 3.881, 10.126], [8.535, 4.647, 11.916], [4.116, 1.249, 13.482], [5.585, 6.609, 8.23], [2.811, 0.039, 6.581], [3.112, 8.77, 11.296], [9.612, 7.793, 6.996], [8.996, 4.578, 7.872], [4.389, 8.449, 6.784], [5.712, 3.369, 8.083], [5.871, 4.125, 11.864], [4.386, 10.362, 23.96], [1.718, 1.644, 20.711], [5.858, 10.363, 22.575], [8.104, 10.274, 20.191], [3.093, 8.619, 24.332], [8.378, 6.861, 22.38], [9.717, 1.217, 19.925], [3.605, 4.001, 19.266], [7.766, 2.527, 19.143], [8.381, 3.362, 22.382], [1.91, 10.223, 18.49], [4.386, 3.362, 23.962], [6.97, 5.115, 22.866], [8.031, 7.816, 18.341], [1.97, 7.429, 16.049], [5.853, 6.863, 22.572], [0.287, 1.612, 24.383], [0.286, 8.613, 24.385], [3.613, 8.738, 18.955], [9.934, 4.963, 16.703], [10.357, 3.064, 16.763], [7.027, 1.492, 20.745], [1.889, 8.636, 20.621], [3.132, 10.363, 22.374], [5.534, 8.611, 24.388], [4.458, -0.104, 19.638], [9.638, 3.362, 23.963], [0.838, 9.035, 12.858], [1.719, 5.116, 22.861], [6.577, 3.342, 15.988], [9.604, 3.273, 14.775], [7.622, 2.592, 13.136], [1.723, 1.614, 22.859], [0.602, 6.865, 22.57], [1.343, 4.981, 20.741], [6.973, 1.612, 22.868], [4.497, 4.91, 14.775], [6.013, 3.388, 19.106], [6.897, 6.933, 12.537], [1.301, 6.796, 19.937], [5.858, 3.363, 22.576], [6.702, 5.664, 20.394], [1.722, 8.615, 22.858], [0.607, 10.364, 22.569], [0.284, 5.114, 24.385], [5.531, 5.114, 24.388], [9.115, 3.816, 19.636], [0.408, 3.247, 20.192], [9.636, 6.863, 23.962], [8.384, 10.356, 22.382], [3.3, 6.717, 19.45], [7.044, 8.666, 20.775], [5.416, 7.761, 18.481], [0.799, 10.376, 20.099], [3.13, 3.365, 22.378], [9.641, 10.36, 23.962], [8.344, 5.115, 24.336], [8.347, 1.615, 24.337], [9.576, 6.74, 17.502], [3.09, 5.118, 24.332], [6.684, 8.882, 12.674], [9.818, 6.316, 19.503], [6.971, 8.613, 22.866], [3.126, 6.872, 22.376], [0.605, 3.365, 22.57], [3.094, 1.615, 24.331], [4.383, 6.864, 23.961], [5.534, 1.612, 24.388], [4.988, 5.452, 19.236], [7.742, 6.211, 16.474], [8.344, 8.612, 24.338], [8.088, 7.044, 20.256], [1.03, 7.35, 17.99], [8.079, 9.284, 15.997], [2.952, 0.119, 13.187], [8.705, 2.148, 17.257], [1.216, 9.413, 15.544], [7.188, 5.428, 14.005], [9.828, 9.137, 14.342], [5.66, 7.278, 15.632], [3.314, 8.618, 16.967], [2.187, 5.4, 16.498], [5.012, 6.777, 12.929], [3.783, 1.816, 17.741], [5.672, 9.926, 16.588], [7.174, 0.824, 16.184], [6.247, 5.097, 15.692], [3.246, 3.738, 16.849], [4.301, 1.973, 19.862], [5.077, 5.231, 17.324], [2.682, 0.319, 16.366], [6.509, 8.193, 16.903], [5.309, 8.207, 10.123], [9.429, 5.56, 14.378], [2.726, 6.884, 14.293], [10.099, 2.579, 12.325], [7.372, 0.46, 18.428]]}, "run_times": ["melt and quench of 2 cells with the learned potential PET-MAD, 64 runs (169 atoms): 2,095 to 5,695 s each on 4 vCPUs (AMD EPYC, Intel Xeon).", "r²SCAN relaxation, 127 runs (169 atoms): 546 to 6,864 s each on 16 vCPUs (AMD EPYC, Intel Xeon).", "HSE06 single point, 4 runs (169 atoms): 672 to 1,962 s each on 16 vCPUs (AMD EPYC, Intel Xeon).", "r²SCAN relaxation, with no result as it passed its time limit: 21,604 s on 16 vCPUs (Intel Xeon)."]}